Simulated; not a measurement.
{"formula": "Cs3ZnH5", "space_group": "I4/mcm", "property": "Bader charges", "method": {"name": "r²SCAN, with Bader's analysis of the density", "program": "our DFT code", "known_error": "In our tests on over 100 crystals, our DFT code's and VASP's mean charges of an element differed by 0.01 e in the median, and by about 0.3 e at most, in perchlorates, where our DFT code's match a calculation with all the electrons."}, "notes": ["Sites are numbered by element in the order of the structure's list, and are given only where an element's atoms differ by 0.05 e or more.", "A Bader charge is not an oxidation state: in a salt it's usually smaller, and in an alloy it also counts how the atoms share the space.", "Our own script averages the atoms' charges, and gives any maximum of the density on a bond between two like atoms of a non-metal or metalloid to those atoms.", "The remaining notes are on the crystal's structure and ground state.", "The gap in r²SCAN is typically 20 to 30% too narrow, by our tests."], "structure": {"cell": {"a": 8.246, "c": 12.206}, "sites": [["Cs", "4a", 0, 0, 0.25], ["Cs", "8h", 0.1781, 0.6781, 0], ["Zn", "4b", 0, 0.5, 0.25], ["H", "4c", 0, 0, 0], ["H", "16l", 0.1149, 0.6149, 0.3297]], "relaxed_in": "r²SCAN", "starting_structure": "a calculated one from the Materials Project"}, "values": {"mean_charges_e": {"Cs": 0.79, "Zn": 0.6, "H": -0.59}, "charges_of_unlike_sites_e": {"H1": -0.75, "H2": -0.55}, "mean_basin_volumes_Å3": {"Cs": 38.9, "Zn": 17.3, "H": 14.7}}, "ground_state": {"method": "r²SCAN", "program": "our DFT code", "energy_above_hull_meV_per_atom": 0, "magnetic_order": "none"}, "run_times": {"this_property": ["Our DFT code, r²SCAN single point with Bader charges (18 atoms, 5×5×5 k-mesh): 19 s on 4 vCPUs (AMD EPYC)."]}}